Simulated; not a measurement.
{"material": "amorphous As₃₈Sb₉Se₄₅.₆S₇.₄", "family": "chalcogenide glasses", "design": {"Ge": 0, "As": 38, "Sb": 9, "Si": 0, "Ga": 0, "chalcogens": {"Se": 86, "S": 14}}, "nominal_atomic_percent": {"As": 38, "Sb": 9, "Se": 45.58, "S": 7.42}, "method": "One small cell of this glass, which a learned potential quenched from the melt. r²SCAN-D3 in the DFT code relaxed the atoms without spin, in a cell whose volume the potential had set, and HSE06 was run on the result. A gap lies between a cell's highest filled and lowest empty levels at Γ. The gap without tail states leaves about four orbitals per hundred atoms out of each band. The formation energy is from the elements' crystals, with no correction. The quench is many orders of magnitude faster than any real melt's, and the glass has no hydrogen or pores, so a deposited film may be denser or lighter. This composition may crystallise or unmix when it is really melted. In tests r²SCAN-D3 lowered the potential's resting cells by 20 to 75 meV/atom, so the potential's structures are approximate. No glass with Sb and without Ge was compared with measurements. In such selenides this potential has given Sb four Se at 2.72 Å, where measured Ge–Ga–Sb–Se glasses have three at 2.58 Å, so this network may be its artefact.", "check_against_measurements": "None of these values has been checked against measurements.", "atoms_in_the_cell": {"As": 31, "S": 6, "Sb": 7, "Se": 37}, "shows_crystalline_order": false, "formation_energy_ev_per_atom": -0.062, "r2scan_gap_ev": 0.85, "r2scan_gap_without_tail_states_ev": 1.762, "hse06_gap_ev": 1.281, "hse06_gap_without_tail_states_ev": 2.241, "relaxation": {"converged": true, "steps": 31, "energy_change_ev": -2.207, "largest_force_left_ev_per_angstrom": 0.047}, "structure_from_the_learned_potential": {"cubic_cell_side_angstrom": 13.441, "positions_angstrom": {"As": [[1.223, 7.512, 10.235], [2.985, 4.782, 12.044], [6.017, 10.142, 12.933], [3.694, 11.505, 9.144], [4.183, 5.516, 5.742], [6.024, 6.984, 4.935], [9.775, 5.781, 2.538], [10.333, 0.081, 11.25], [12.444, 4.682, 5.684], [13.349, 10.575, 1.45], [8.459, 9.928, 4.524], [7.096, 3.759, 4.158], [10.609, 8.836, 3.815], [12.133, 13.396, 13.11], [13.315, 11.788, 10.498], [7.473, 5.35, 6.096], [6.272, 12.736, 6.988], [8.164, 11.226, 2.417], [3.115, 8.569, 11.554], [12.238, 11.779, 4.456], [1.782, 0.074, 10.742], [3.019, 4.094, 9.662], [8.877, 0.32, 4.828], [2.986, 1.954, 0.709], [0.719, 5.743, 11.904], [4.886, 10.22, 5.263], [0.757, 2.991, 9.587], [3.122, 11.424, 6.6], [10.528, 6.316, 8.205], [3.439, 11.719, 1.358], [2.13, 7.661, 5.425]], "S": [[11.404, 11.463, 0.629], [0.73, 1.933, 11.604], [0.489, 12.125, 2.99], [0.71, 10.571, 8.772], [10.95, 5.72, 10.358], [13.295, 10.017, 5.443]], "Sb": [[0.296, 1.72, 4.378], [6.01, 2.456, 12.084], [9.713, 7.375, 11.644], [9.428, 3.093, 13.125], [12.055, 9.877, 7.596], [8.532, 10.22, 9.876], [2.483, 5.872, 1.963]], "Se": [[7.585, 1.295, 6.645], [12.739, 0.02, 6.099], [10.051, 6.664, 4.775], [5.087, 3.103, 0.992], [4.511, 6.632, 11.888], [2.364, 6.146, 8.632], [10.931, 9.453, 10.597], [0.869, 7.184, 0.335], [7.371, 5.419, 2.407], [5.674, 12.887, 9.347], [11.579, 3.133, 4.038], [1.052, 3.456, 6.165], [7.028, 13.083, 3.446], [8.185, 10.968, 12.352], [9.394, 11.607, 5.956], [0.743, 6.618, 3.817], [4.89, 12.312, 12.985], [6.291, 9.79, 1.891], [7.681, 7.772, 10.093], [5.656, 4.65, 7.476], [5.701, 8.512, 6.769], [12.631, 7.326, 7.599], [3.317, 8.986, 3.862], [1.749, 1.038, 8.553], [9.948, 8.037, 1.653], [1.53, 11.497, 13.334], [11.716, 13.1, 9.302], [3.296, 0.43, 2.534], [7.457, 4.561, 11.88], [4.161, 0.061, 6.082], [7.874, 1.038, 13.206], [11.381, 1.534, 1.22], [11.041, 4.049, 7.549], [10.422, 2.41, 10.823], [4.67, 3.765, 4.133], [1.381, 3.501, 1.715], [4.48, 9.304, 9.676]]}}, "structure_relaxed_by_dft": {"cubic_cell_side_angstrom": 13.441, "positions_angstrom": {"As": [[0.816, 7.3, 10.216], [2.918, 4.59, 11.554], [5.864, 10.995, 12.644], [3.584, 11.012, 8.615], [4.692, 6.028, 5.543], [6.616, 7.338, 4.624], [10.126, 5.548, 2.469], [10.793, 0.39, 12.277], [12.147, 4.48, 6.409], [0.501, 10.263, 1.719], [8.754, 9.72, 3.792], [7.177, 3.851, 4.214], [11.025, 8.783, 3.238], [12.526, 13.339, 0.619], [0.063, 11.485, 10.789], [7.75, 5.58, 6.037], [6.071, 12.476, 6.425], [8.478, 11.376, 1.898], [2.928, 8.393, 10.92], [12.151, 11.54, 4.408], [2.114, 13.092, 10.696], [2.637, 4.002, 9.202], [8.957, 0.033, 4.741], [3.118, 2.187, 0.553], [0.633, 5.487, 11.826], [4.975, 10.279, 4.819], [0.647, 2.415, 9.456], [3.058, 11.216, 6.156], [9.938, 6.222, 8.82], [3.701, 12.17, 2.013], [2.479, 7.49, 5.291]], "S": [[12.094, 11.092, 0.706], [1.147, 1.475, 11.585], [0.77, 11.718, 3.428], [0.331, 10.676, 8.706], [10.491, 6.25, 11.024], [12.607, 9.7, 5.69]], "Sb": [[12.816, 1.714, 4.095], [6.282, 2.426, 12.338], [8.806, 7.924, 11.834], [9.497, 3.989, 12.962], [11.529, 9.979, 7.916], [8.668, 10.97, 9.846], [2.493, 5.83, 1.696]], "Se": [[7.553, 0.907, 6.514], [12.605, 13.315, 5.935], [10.641, 6.771, 4.501], [5.076, 3.55, 0.939], [4.293, 6.545, 11.626], [1.424, 5.916, 8.36], [10.497, 9.827, 11.329], [0.732, 7.06, 0.212], [7.666, 5.398, 2.395], [5.745, 12.112, 8.804], [10.778, 3.19, 4.813], [0.492, 2.939, 6.548], [7.217, 13.029, 3.149], [7.723, 12.29, 11.933], [9.158, 11.185, 5.645], [1.12, 6.114, 3.953], [5.151, 13.012, 0.305], [6.732, 9.855, 1.17], [7.36, 8.728, 9.809], [5.869, 5.345, 7.518], [6.121, 8.887, 6.41], [11.786, 7.404, 7.822], [3.617, 8.624, 3.544], [1.787, 0.546, 8.492], [10.238, 7.637, 1.228], [2.207, 11.286, 0.327], [11.792, 13.06, 10.181], [3.008, 0.938, 2.63], [7.622, 4.336, 11.185], [3.944, 13.406, 5.847], [8.266, 1.889, 0.455], [11.002, 0.694, 2.292], [10.885, 4.03, 8.437], [11.506, 2.664, 12.0], [4.764, 4.025, 4.223], [1.308, 3.575, 1.366], [3.784, 8.643, 8.669]]}}, "run_times": ["a learned potential's quench at 0.5 K/ps in LAMMPS, 4 melts to a run, 4 runs (399 to 401 atoms): 4,556 to 6,915 s each on 4 vCPUs (AMD EPYC, Intel Xeon).", "a learned potential's quench of 6 small cells in LAMMPS (81 atoms): 207 s on 4 vCPUs (AMD EPYC).", "r²SCAN-D3 relaxation, 6 runs (80 to 81 atoms): 116 to 1,014 s each on 16 vCPUs (AMD EPYC, Intel Xeon).", "r²SCAN-D3 single point, 6 runs (80 to 81 atoms): 10 to 24 s each on 16 vCPUs (AMD EPYC, Intel Xeon).", "HSE06 single point, 6 runs (80 to 81 atoms): 29 to 90 s each on 16 vCPUs (AMD EPYC, Intel Xeon)."]}